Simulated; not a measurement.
{"material": "amorphous Si₀.₆Ga₀.₄O₁.₈ on monolayer MoS₂", "family": "amorphous insulators on monolayer channels", "design": {"channel": "MoS2", "host": "Si", "guest": "Ga", "share": 0.4, "nitrogen": 0}, "what": "one cell of amorphous Si₀.₆Ga₀.₄O₁.₈", "formula": "Ga16O72Si24", "method": "Quenched from the melt with the learned potential PET-MAD, which also gave the vibrations, and relaxed with its cell in r²SCAN (our DFT code). The gap with vibrations is from one snapshot, so its difference from the gap at rest is noisy. A gap is at Γ. It passes over one filled level for every 20 anions, and up to as many empty ones that are spread over fewer than ten atoms. The optical permittivity is from r²SCAN in VASP.", "check_against_measurements": {"summary": "This method failed its check, against 20 barriers for holes by photoemission on MoS₂ and WS₂ of one or more layers. A change of insulator was 1.31 eV off (root mean square), where 0.5 was allowed and predicting no change gives 1.28. The values were 1.0 eV off, and the worst, one each of TiO₂ and ZnO, 2.5 eV. Three changes of channel on silica were 0.95 eV off, against 0.57. Six conduction edges by internal photoemission were from 0.4 eV too low to 1.4 eV too high. These figures are from before hydrogen was tethered to the anions in the melt. The channel's gap, which the barrier for electrons subtracts, is unchecked, as are the density, the permittivity and the bonds.", "properties": {}}, "caveats": ["By our own rule, a cell is partly crystallised if its cations' strongest Bragg peak is over half a perfect crystal's. Glassy ones have 0.15 to 0.4 of it, and some lie between.", "The hybrid's gaps of these glasses can miss those of real films by about 2 eV either way. Silica's is 9.9 eV against a measured 8.9 (Afanas'ev and Stesmans, 2000)."], "quench_ps": 13.8, "partly_crystallised": false, "density_g_cm3": 2.937, "optical_permittivity_zz": 2.403, "gap_ev": {"r2scan": 3.901, "hse06": 5.098, "dielectric_dependent_pbe0": 7.608, "dielectric_dependent_pbe0_with_vibrations": 7.367}, "cations": {"Ga": {"anions_around": 4.0, "median_bond_angstrom": 1.847}, "Si": {"anions_around": 4.0, "median_bond_angstrom": 1.624}}, "largest_force_left_ev_angstrom": 0.046, "structure_from_learned_potential": {"lattice_angstrom": [[11.86, 0.0, 0.0], [0.0, 11.86, 0.0], [0.0, 0.0, 11.86]], "sites_fractional": [["Si", 0.1003, 0.3435, 0.516], ["Ga", 0.5931, 0.8176, 0.6079], ["O", 0.1599, 0.5437, 0.0844], ["Si", 0.059, 0.7728, 0.3239], ["O", 0.3514, 0.5491, 0.6496], ["O", 0.1685, 0.7993, 0.3993], ["Si", 0.856, 0.3398, 0.4815], ["Si", 0.6368, 0.0611, 0.8763], ["Si", 0.0258, 0.9666, 0.6569], ["O", 0.2953, 0.7284, 0.7665], ["Si", 0.4197, 0.6152, 0.5482], ["O", 0.9367, 0.6484, 0.5736], ["O", 0.601, 0.8767, 0.0519], ["O", 0.1709, 0.9631, 0.9995], ["O", 0.6739, 0.9283, 0.864], ["O", 0.1117, 0.2482, 0.4098], ["O", 0.9808, 0.1198, 0.9776], ["O", 0.4262, 0.0891, 0.255], ["O", 0.5093, 0.7412, 0.1838], ["Si", 0.5315, 0.4255, 0.4382], ["O", 0.5339, 0.0988, 0.7981], ["O", 0.4717, 0.8944, 0.6838], ["O", 0.9631, 0.8598, 0.9671], ["Si", 0.3276, 0.0149, 0.3172], ["O", 0.9294, 0.6639, 0.0567], ["Si", 0.2628, 0.5988, 0.7423], ["O", 0.3374, 0.6654, 0.0372], ["O", 0.2567, 0.5413, 0.8707], ["O", 0.8558, 0.2452, 0.385], ["O", 0.98, 0.4485, 0.2092], ["O", 0.139, 0.5918, 0.6878], ["Si", 0.6173, 0.8286, 0.1775], ["Si", 0.6791, 0.4013, 0.6426], ["Ga", 0.4841, 0.1153, 0.1032], ["O", 0.1126, 0.0779, 0.6141], ["O", 0.1834, 0.2858, 0.6082], ["Si", 0.7877, 0.6763, 0.092], ["Si", 0.9177, 0.9604, 0.4298], ["O", 0.0211, 0.6387, 0.3197], ["Ga", 0.4232, 0.7964, 0.797], ["Ga", 0.6991, 0.2282, 0.0881], ["Si", 0.6402, 0.8157, 0.9349], ["O", 0.6592, 0.3324, 0.757], ["O", 0.5254, 0.6791, 0.603], ["O", 0.1132, 0.4691, 0.47], ["O", 0.8009, 0.3388, 0.1745], ["Ga", 0.76, 0.4604, 0.2696], ["O", 0.7509, 0.5136, 0.6656], ["O", 0.3706, 0.8898, 0.3518], ["Si", 0.3125, 0.9631, 0.9946], ["Ga", 0.154, 0.1016, 0.4622], ["O", 0.7307, 0.784, 0.6704], ["O", 0.3028, 0.1228, 0.7111], ["O", 0.6053, 0.101, 0.0067], ["Ga", 0.9844, 0.1959, 0.33], ["Ga", 0.1218, 0.9362, 0.1507], ["O", 0.7511, 0.3192, 0.5594], ["Ga", 0.0379, 0.5826, 0.1634], ["Si", 0.2212, 0.6117, 0.9836], ["O", 0.1202, 0.2124, 0.8115], ["Ga", 0.4143, 0.0276, 0.7472], ["O", 0.1249, 0.7067, 0.9493], ["O", 0.9562, 0.8401, 0.3803], ["O", 0.3412, 0.7104, 0.486], ["O", 0.8771, 0.299, 0.7977], ["O", 0.6234, 0.8903, 0.4798], ["O", 0.9858, 0.003, 0.1656], ["O", 0.9702, 0.3331, 0.5574], ["O", 0.3075, 0.7092, 0.2531], ["O", 0.7201, 0.3145, 0.9661], ["Si", 0.3785, 0.7447, 0.1407], ["Ga", 0.7942, 0.6536, 0.6508], ["O", 0.2137, 0.0134, 0.2434], ["O", 0.6159, 0.931, 0.265], ["O", 0.7983, 0.992, 0.3806], ["O", 0.0856, 0.8468, 0.6584], ["O", 0.4657, 0.3135, 0.398], ["Si", 0.99, 0.7306, 0.9392], ["O", 0.3573, 0.0861, 0.0264], ["Ga", 0.0319, 0.9836, 0.9162], ["Ga", 0.0389, 0.7028, 0.6872], ["O", 0.5652, 0.4198, 0.5722], ["Ga", 0.5277, 0.1974, 0.3273], ["O", 0.8605, 0.4644, 0.4121], ["Ga", 0.9858, 0.5551, 0.455], ["O", 0.7365, 0.7203, 0.9715], ["O", 0.0854, 0.7928, 0.1922], ["O", 0.7996, 0.1153, 0.1198], ["O", 0.9469, 0.6913, 0.8154], ["Si", 0.7502, 0.2734, 0.8406], ["O", 0.4461, 0.5324, 0.4421], ["O", 0.6364, 0.4465, 0.3529], ["Si", 0.9324, 0.3508, 0.13], ["O", 0.2969, 0.0763, 0.436], ["O", 0.9877, 0.2223, 0.1763], ["O", 0.3566, 0.9302, 0.8694], ["O", 0.54, 0.746, 0.8774], ["Si", 0.6597, 0.9792, 0.3878], ["O", 0.9749, 0.3528, 0.004], ["O", 0.7415, 0.7685, 0.1838], ["Ga", 0.9925, 0.2567, 0.8833], ["O", 0.0174, 0.0537, 0.3901], ["O", 0.991, 0.014, 0.7763], ["Si", 0.3023, 0.7733, 0.3749], ["O", 0.7439, 0.1352, 0.839], ["O", 0.613, 0.1039, 0.4072], ["O", 0.5682, 0.228, 0.176], ["Si", 0.9303, 0.1076, 0.1057], ["O", 0.9249, 0.968, 0.5651], ["O", 0.7667, 0.5591, 0.1527], ["Si", 0.1832, 0.18, 0.6981], ["O", 0.3471, 0.8726, 0.0935]]}, "structure_after_r2scan": {"lattice_angstrom": [[11.805, 0.088, 0.105], [0.088, 12.024, 0.077], [0.105, 0.077, 11.717]], "sites_fractional": [["Si", 0.0991, 0.3347, 0.5103], ["Ga", 0.5936, 0.8162, 0.6031], ["O", 0.1686, 0.5456, 0.0927], ["Si", 0.0579, 0.7719, 0.3278], ["O", 0.3609, 0.5532, 0.6541], ["O", 0.1652, 0.7957, 0.4065], ["Si", 0.8537, 0.3391, 0.4798], ["Si", 0.6398, 0.0609, 0.8731], ["Si", 0.0217, 0.9625, 0.6561], ["O", 0.2983, 0.7309, 0.7685], ["Si", 0.4254, 0.6159, 0.5465], ["O", 0.9381, 0.6406, 0.5757], ["O", 0.5988, 0.8765, 0.0491], ["O", 0.1718, 0.9693, 0.0032], ["O", 0.6832, 0.9306, 0.8626], ["O", 0.1087, 0.2417, 0.4033], ["O", 0.9733, 0.1206, 0.9753], ["O", 0.4244, 0.0883, 0.2555], ["O", 0.5116, 0.7462, 0.1901], ["Si", 0.526, 0.4243, 0.4348], ["O", 0.5345, 0.0922, 0.7947], ["O", 0.4725, 0.89, 0.6814], ["O", 0.969, 0.8624, 0.9769], ["Si", 0.3268, 0.0152, 0.321], ["O", 0.9352, 0.6678, 0.0646], ["Si", 0.2679, 0.603, 0.7453], ["O", 0.3463, 0.6683, 0.0408], ["O", 0.2636, 0.5465, 0.8757], ["O", 0.8518, 0.2495, 0.3799], ["O", 0.9802, 0.4469, 0.2068], ["O", 0.1455, 0.5952, 0.6886], ["Si", 0.6176, 0.8332, 0.1779], ["Si", 0.6723, 0.4005, 0.6398], ["Ga", 0.4851, 0.1143, 0.1021], ["O", 0.1092, 0.0715, 0.6116], ["O", 0.1821, 0.2755, 0.6023], ["Si", 0.7918, 0.6816, 0.0957], ["Si", 0.9132, 0.9586, 0.4309], ["O", 0.0228, 0.6384, 0.3217], ["Ga", 0.4251, 0.7964, 0.8013], ["Ga", 0.697, 0.2308, 0.0896], ["Si", 0.6466, 0.8185, 0.9324], ["O", 0.6531, 0.335, 0.758], ["O", 0.5371, 0.6756, 0.5903], ["O", 0.1133, 0.4603, 0.4667], ["O", 0.7996, 0.3439, 0.1694], ["Ga", 0.7612, 0.4607, 0.269], ["O", 0.7435, 0.5116, 0.6577], ["O", 0.3666, 0.8897, 0.354], ["Si", 0.3135, 0.9637, 0.9979], ["Ga", 0.1505, 0.0957, 0.4561], ["O", 0.7341, 0.7808, 0.6603], ["O", 0.3003, 0.1124, 0.7087], ["O", 0.6076, 0.1004, 0.0046], ["Ga", 0.9796, 0.1915, 0.328], ["Ga", 0.1211, 0.9407, 0.1565], ["O", 0.7474, 0.318, 0.5589], ["Ga", 0.0404, 0.5798, 0.167], ["Si", 0.2297, 0.6151, 0.9907], ["O", 0.1162, 0.2039, 0.8083], ["Ga", 0.4163, 0.0226, 0.7442], ["O", 0.1344, 0.7122, 0.9601], ["O", 0.9523, 0.838, 0.3849], ["O", 0.3437, 0.713, 0.4919], ["O", 0.875, 0.301, 0.7916], ["O", 0.6201, 0.8946, 0.4758], ["O", 0.9838, 0.0076, 0.1682], ["O", 0.9681, 0.3262, 0.5543], ["O", 0.3086, 0.7096, 0.2589], ["O", 0.7204, 0.3126, 0.9642], ["Si", 0.381, 0.7469, 0.1458], ["Ga", 0.7872, 0.6479, 0.6369], ["O", 0.2089, 0.0172, 0.2527], ["O", 0.6147, 0.9386, 0.2598], ["O", 0.7963, 0.9943, 0.3773], ["O", 0.0815, 0.8432, 0.6522], ["O", 0.4582, 0.3161, 0.3958], ["Si", 0.9992, 0.7359, 0.9476], ["O", 0.3589, 0.0838, 0.0273], ["Ga", 0.0322, 0.9857, 0.9197], ["Ga", 0.0385, 0.7013, 0.6891], ["O", 0.5577, 0.4169, 0.5703], ["Ga", 0.5202, 0.1994, 0.3264], ["O", 0.8596, 0.4649, 0.4133], ["Ga", 0.9876, 0.5498, 0.4558], ["O", 0.7433, 0.7249, 0.973], ["O", 0.088, 0.7987, 0.1966], ["O", 0.7958, 0.1194, 0.1286], ["O", 0.9569, 0.6957, 0.8255], ["Si", 0.748, 0.2736, 0.8362], ["O", 0.4448, 0.5344, 0.4377], ["O", 0.6352, 0.4399, 0.3507], ["Si", 0.9331, 0.3519, 0.1266], ["O", 0.2978, 0.0765, 0.441], ["O", 0.9853, 0.2233, 0.1729], ["O", 0.3595, 0.9281, 0.8722], ["O", 0.5503, 0.7494, 0.8715], ["Si", 0.6573, 0.9843, 0.3839], ["O", 0.9774, 0.3536, 0.9986], ["O", 0.7433, 0.7742, 0.1861], ["Ga", 0.9887, 0.256, 0.8795], ["O", 0.0126, 0.0509, 0.3901], ["O", 0.9882, 0.0066, 0.7782], ["Si", 0.3005, 0.7741, 0.3802], ["O", 0.7434, 0.1378, 0.8318], ["O", 0.6102, 0.1078, 0.4042], ["O", 0.562, 0.23, 0.173], ["Si", 0.9266, 0.1104, 0.1069], ["O", 0.9179, 0.9677, 0.5676], ["O", 0.7672, 0.5661, 0.1574], ["Si", 0.1806, 0.1703, 0.6935], ["O", 0.3448, 0.873, 0.0988]]}, "run_times": ["r²SCAN and HSE06 on the channel in our DFT code, 2 runs (3 to 12 atoms): 8 to 30 s each on 16 vCPUs (AMD EPYC, Intel Xeon).", "melt, quench and vibrations of the glass with PET-MAD, 6 runs (112 atoms): 2,393 to 4,398 s each on 4 vCPUs (AMD EPYC).", "r²SCAN relaxation of the glass in our DFT code, 6 runs (112 atoms): 117 to 2,294 s each on 16 vCPUs (AMD EPYC, Intel Xeon).", "levels of the glass in our DFT code, once with HSE06 and twice with dielectric-dependent PBE0, 6 runs (112 atoms): 257 to 358 s each on 16 vCPUs (AMD EPYC).", "melt and quench of the film with PET-MAD, 16 runs (138 atoms): 972 to 2,376 s each on 4 vCPUs (AMD EPYC, Intel Xeon).", "relaxation of the sheet on the film with PET-MAD and D3, 16 runs (174 atoms): 334 to 1,632 s each on 4 vCPUs (AMD EPYC, Intel Xeon).", "r²SCAN+rVV10 relaxation of the stack in our DFT code, 16 runs (174 atoms): 50 to 188 s each on 16 vCPUs (AMD EPYC, Intel Xeon)."]}